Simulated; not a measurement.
{"formula": "Nd4FeOS6", "space_group": "P6_3mc", "property": "band gap and magnetic moments under pressure", "method": {"name": "r²SCAN, from cells of slightly less and more volume with the shape and atoms relaxed, at 0 K", "program": "our DFT code", "known_error": "In our tests of r²SCAN on nine mostly stiff crystals without moments, the gap's dE/d ln V was on average 1.0 eV from the measured one and its dE/dP 7 meV per GPa, though a soft crystal's error per GPa can be many times that, and those tests say nothing of a magnet's slopes; none of those tests used our PAW files with 4f in the core."}, "notes": ["With 4f held in the core, the band edges are those of the other electrons, and the real crystal may have a 4f level between them.", "The remaining notes are on the crystal's structure and ground state.", "Nd is calculated as trivalent, with its 4f electrons held in the core, so their moment and levels are left out. Its PAW file is pslibrary's, regenerated with an added f projector that was set by agreement with VASP.", "r²SCAN can choose the wrong magnetic order, or give one to a crystal that really has none."], "caution": "Some of these results are doubtful; see the notes after them.", "structure": {"cell": {"a": 9.341, "c": 6.719}, "sites": [["Nd", "2b", "1/3", "2/3", 0], ["Nd", "6c", 0.1976, 0.8024, 0.4689], ["Fe", "2a", 0, 0, 0.292], ["O", "2b", "1/3", "2/3", 0.3448], ["S", "6c", 0.1215, 0.8785, 0.0727], ["S", "6c", 0.4691, 0.5309, 0.7478]], "relaxed_in": "r²SCAN", "starting_structure": "a calculated one from the Materials Project"}, "values": {"gap_slope_with_pressure_meV_per_GPa": -30.4, "gap_slope_with_log_volume_eV": 2.44, "least_direct_gap_slope_with_log_volume_eV": 1.92, "log_moment_slope_with_log_volume": -0.03, "hydrostatic_bulk_modulus_GPa": 80.2}, "ground_state": {"method": "r²SCAN", "program": "our DFT code", "energy_above_hull_meV_per_atom": 37, "band_gap_eV": 0.75, "magnetic_order_without_4f_moments": "ferromagnetic", "kind_of_order_is_decided_in_this_method": false}, "notes_on_the_results": {"notes": ["With 2% less and more volume (steps of 0.02 in ln V), and the shape and atoms relaxed, in the same magnetic order, the pressure changes by +1.69 and −1.52 GPa, which is a bulk modulus of 80.2 GPa. Each 1% of volume changes a by 0.33% and c by 0.34%.", "The r²SCAN gap changes by −48 meV when squeezed and by +50 meV when stretched, so dE/d ln V is 2.44 eV and dE/dP is −30.4 meV per GPa.", "The least direct gap changes by −38 meV when squeezed and by +39 meV when stretched, so its dE/d ln V is 1.92 eV and its dE/dP is −23.9 meV per GPa.", "The integral of the spin density's size, which is 0.34 μB per atom, changes by +0.06% when squeezed and by −0.06% when stretched, so d ln m/d ln V is −0.03. The net moment doesn't change.", "Its elastic constants didn't settle whether the structure is mechanically stable, and these results are for it with its symmetry kept.", "The remaining notes are on the crystal's structure and ground state.", "The magnetic order is undecided, since an order that lay near or below parallel spins in rougher runs has no final run on this structure.", "A distortion to a lower symmetry strains the crystal by up to 0.8% and shifts atoms by up to 0.09 Å, which is averaged out in the structure that is given.", "Without a U, the gap in r²SCAN of a compound with moments on an open d shell can be several times too narrow."]}, "run_times": {"this_property": ["Our DFT code, r²SCAN relaxation in a fixed cell, 9 runs (48 atoms, 45 k-points, spin-polarised): from 2.2 min (1 step) to 8.5 min (7 steps) on 16 vCPUs (AMD EPYC), summing to 50 min.", "Our DFT code, r²SCAN single point, 3 runs (24 atoms, 80 k-points, spin-polarised): 39 to 48 s each on 16 vCPUs (AMD EPYC), summing to 2.1 min.", "Our DFT code, r²SCAN single point with band energies, 3 runs (24 atoms, 80 k-points, spin-polarised): from 56 s (bands at 35 k-points) to 66 s (bands at 43 k-points) on 16 vCPUs (AMD EPYC), summing to 3.0 min.", "Together these used 15 vCPU-hours."]}}